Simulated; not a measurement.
{"formula": "La2AcHg", "space_group": "P4/mmm", "property": "relaxed structure and formation energy", "method": {"name": "r²SCAN", "program": "our DFT code", "known_error": "On alloys and other crystals with few anions or none in our tests, it missed measured formation enthalpies by 0.05 eV per atom and volumes by 1.5% on average."}, "notes": ["The values with spin–orbit coupling rest on a further run, with no atom moved. All the others leave it out. In our tests on six compounds, our DFT code and VASP differed by 0.01 eV per atom on average in the coupling's effect on the formation energy.", "The hull is built from a list of measured and predicted phases of these elements, in the same method. Most of those were relaxed by a learned potential and then loosely by DFT, which in a few left the potential's cell as it was.", "The states at the Fermi level are averaged over about 0.1 eV.", "The formation energy is relative to double hcp La, fcc Ac and solid Hg.", "Our list of phases has no other structure of this formula, so none was compared.", "Actinium has no stable isotope, so this crystal is radioactive."], "values": {"formation_energy_eV_per_atom": -0.293, "energy_above_hull_meV_per_atom": 36, "cohesive_energy_eV_per_atom": 3.26, "band_gap_eV": 0.0, "states_at_fermi_level_per_eV_per_atom": 1.19, "unenhanced_sommerfeld_coefficient_mJ_per_K2_per_mol_of_atoms": 2.79, "density_g_per_cm3": 8.45, "volume_Å3_per_atom": 34.64, "magnetic_order": "none", "list_of_orders": [{"order": "parallel spins", "energy_meV_per_magnetic_atom": -2.3}, {"order": "no moments", "energy_meV_per_magnetic_atom": 0}], "formation_energy_with_spin_orbit_eV_per_atom": -0.318, "band_gap_with_spin_orbit_eV": 0.0, "states_at_fermi_level_with_spin_orbit_per_eV_per_atom": 1.25, "dimensions_of_bonding": 3, "is_polar": false, "nearest_neighbours_Å": {"La–Hg": 3.37, "La–Ac": 3.8}, "neighbours": {"La": "4 Hg at 3.37 Å, 4 Ac at 3.80 Å and 5 La (1 at 3.84 and 4 at 3.92 Å)", "Ac": "8 La at 3.80 Å and 4 Ac at 3.92 Å [cuboctahedron]", "Hg": "8 La at 3.37 Å [cube]"}, "shortest_distances_of_other_pairs_Å": {"Hg–Hg": 3.92}, "lowest_mixture_of_other_formulas": [{"formula": "La2Hg", "space_group": "Pnma", "share_of_atoms": 0.75, "formation_energy_eV_per_atom": -0.433, "structure_is_from": "Alexandria"}, {"formula": "Ac", "space_group": "P6_3/mmc", "share_of_atoms": 0.25, "formation_energy_eV_per_atom": -0.018, "lies_below_the_elements_reference": true, "structure_is_from": "the Materials Project"}], "energy_above_that_mixture_meV_per_atom": 36}, "structure": {"cell": {"a": 3.917, "c": 9.029}, "sites": [["La", "2g", 0, 0, 0.2875], ["Ac", "1c", 0.5, 0.5, 0], ["Hg", "1d", 0.5, 0.5, 0.5]], "relaxed_in": "r²SCAN", "before_relaxation": {"source": "a calculated one from the Alexandria database", "space_group": "P4/mmm", "cell": {"a": 3.9, "c": 9.156}, "sites": [["La", "2g", 0, 0, 0.2857], ["Ac", "1c", 0.5, 0.5, 0], ["Hg", "1d", 0.5, 0.5, 0.5]]}}, "notes_on_the_results": {"notes": ["DFT reaches this structure both by itself and after a learned potential has taken the relaxation's first steps. No distortion of lower symmetry was looked for, except any that an order of spins or orbitals brings, so the crystal may be unstable against one.", "This is the lowest state found from seven collinear starts. The list's distances and energies, per La or Ac atom, are from rougher runs with fewer k-points, on the structure relaxed from parallel spins. With the two compared states relaxed and with the full k-points, the lowest of them loses its moments."]}, "run_times": {"relaxation_and_ground_state": ["The learned potential PET-MAD, first guess at the structure, which DFT may not use (4 atoms): 9 s on 4 vCPUs (AMD EPYC).", "Our DFT code, r²SCAN single point, 10 runs: from 11 s (4 atoms, 256 k-points, light settings) to 66 s (8 atoms, 128 k-points, spin-polarised, light settings) on 4 vCPUs, summing to 6.5 min.", "Our DFT code, r²SCAN relaxation, 4 runs (4 atoms): from 13 s (100 k-points, 2 steps) to 4.0 min (294 k-points, spin-polarised, 10 steps) on 4 vCPUs (Intel Xeon), summing to 9.0 min.", "Our DFT code, r²SCAN relaxation, 3 runs (4 atoms, 1,440 k-points): from 54 s (7 steps) to 6.8 min (spin-polarised, 9 steps) on 16 vCPUs, summing to 12 min.", "Our DFT code, r²SCAN single point with band energies (4 atoms, 294 k-points, bands at 160 k-points): 13 s on 4 vCPUs (AMD EPYC).", "Our DFT code, r²SCAN single point with density of states (4 atoms, 1,024 k-points): 22 s on 4 vCPUs (AMD EPYC).", "Our DFT code, r²SCAN+SOC single point with density of states (4 atoms, 1,024 k-points): 36 s on 16 vCPUs (AMD EPYC).", "Together these used 4.5 vCPU-hours."]}}